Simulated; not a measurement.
{"formula": "La2Ir2CuSi3", "space_group": "Amm2", "property": "relaxed structure and formation energy", "method": {"name": "r²SCAN", "program": "dft", "known_error": "On alloys and other crystals with few anions or none in our tests, it missed measured formation enthalpies by 0.05 eV per atom and volumes by 1.5% on average. Its competing phases and elements may have used any of our builds. Put on one zero, their energies agreed within 0.13 meV per atom in nine of ten, but about one magnetic run in fifty ended in another state."}, "notes": ["A learned potential took the relaxation's first steps, and DFT finished it. No distortion of lower symmetry was looked for, except any that an order of spins or orbitals brings, so the crystal may be unstable against one.", "The values with spin–orbit coupling rest on a further run, with no atom moved. All the others leave it out.", "The hull is built from a list of measured and predicted phases of these elements, in the same method. Most of those were relaxed by a learned potential and then loosely by DFT, which in a few left the potential's cell as it was.", "In our tests the cohesive energies of 22 transition metals missed by 0.4 eV per atom on average, and a compound carries its elements' errors in proportion.", "The states at the Fermi level are averaged over about 0.1 eV.", "A label such as La1 counts that element's sites, in the structure's order.", "The formation energy is relative to double hcp La, fcc Ir, fcc Cu and diamond Si.", "Our list of phases has no other structure of this formula, so none was compared."], "values": {"formation_energy_eV_per_atom": -0.962, "energy_above_hull_meV_per_atom": 0, "cohesive_energy_eV_per_atom": 5.96, "band_gap_eV": 0.0, "states_at_fermi_level_per_eV_per_atom": 0.47, "unenhanced_sommerfeld_coefficient_mJ_per_K2_per_mol_of_atoms": 1.11, "density_g_per_cm3": 8.94, "volume_Å3_per_atom": 18.8, "magnetic_order": "none", "formation_energy_with_spin_orbit_eV_per_atom": -0.953, "band_gap_with_spin_orbit_eV": 0.0, "states_at_fermi_level_with_spin_orbit_per_eV_per_atom": 0.46, "dimensions_of_bonding": 3, "is_polar": true, "nearest_neighbours_Å": {"Cu–Si": 2.39, "Ir–Si": 2.42, "La–Cu": 3.18, "La–Si": 3.18}, "neighbours": {"La1": "8 Si (4 at 3.18 and 4 at 3.21 Å), 2 Cu at 3.19 Å and 4 Ir (2 at 3.28 and 2 at 3.31 Å) [1 more Si at 3.82 Å]", "La2": "4 Cu at 3.18 Å, 6 Si (2 at 3.19 and 4 at 3.20 Å) and 4 Ir (2 at 3.27 and 2 at 3.29 Å) [1 more Si at 3.80 Å]", "Ir1 and Ir2": "4 Si at 2.42 to 2.44 Å, 4 Ir at 2.94 Å and 4 La at 3.27 to 3.31 Å", "Cu": "3 Si (2 at 2.39 and 1 at 2.48 Å) and 6 La (4 at 3.18 and 2 at 3.19 Å)", "Si1": "4 Ir (2 at 2.43 and 2 at 2.44 Å), 1 Cu at 2.48 Å and 4 La at 3.20 Å [1 more La at 3.82 Å]", "Si2": "4 Ir (2 at 2.42 and 2 at 2.43 Å), 1 Si at 2.51 Å and 4 La at 3.21 Å [1 more La at 3.80 Å]", "Si3": "2 Cu at 2.39 Å, 1 Si at 2.51 Å and 6 La (4 at 3.18 and 2 at 3.19 Å)"}, "lowest_mixture_of_other_formulas": [{"formula": "La3Ir2Cu2Si4", "space_group": "Immm", "share_of_atoms": 0.688, "formation_energy_eV_per_atom": -0.884, "structure_is_from": "OQMD"}, {"formula": "LaIr2Si2", "space_group": "I4/mmm", "share_of_atoms": 0.312, "formation_energy_eV_per_atom": -1.125, "structure_is_from": "the Materials Project"}], "energy_above_that_mixture_meV_per_atom": -4}, "structure": {"cell": {"a": 4.13, "b": 4.176, "c": 17.437}, "sites": [["La", "2a", 0, 0, 0], ["La", "2b", 0.5, 0, 0.2078], ["Ir", "2a", 0, 0, 0.3531], ["Ir", "2b", 0.5, 0, 0.8538], ["Cu", "2a", 0, 0, 0.6382], ["Si", "2a", 0, 0, 0.7807], ["Si", "2b", 0.5, 0, 0.4254], ["Si", "2b", 0.5, 0, 0.5694]], "relaxed_in": "r²SCAN", "before_relaxation": {"source": "a calculated one, made by putting other elements into a structure from the Materials Project or the Crystallography Open Database and relaxing it with the learned potential PET-OMat", "space_group": "Amm2", "cell": {"a": 4.15, "b": 4.176, "c": 17.466}, "sites": [["La", "2a", 0, 0, 0], ["La", "2b", 0.5, 0, 0.2067], ["Ir", "2a", 0, 0, 0.3532], ["Ir", "2b", 0.5, 0, 0.8534], ["Cu", "2a", 0, 0, 0.6381], ["Si", "2a", 0, 0, 0.7796], ["Si", "2b", 0.5, 0, 0.426], ["Si", "2b", 0.5, 0, 0.5686]]}}, "notes_on_the_results": {"notes": ["The relaxed crystal is itself among the listed phases, one built by analogy with a form of Nd₂Rh₂CuSi₃.", "No lower state came from starting with parallel or opposed spins. The relaxation ended with a net 0.07 μB in its cell of 8 atoms, which counts as only a trace, so the final run had no spin."]}, "run_times": {"relaxation_and_ground_state": ["The learned potential PET-MAD, first guess at the structure, which DFT may not use (8 atoms): 11 s on 4 vCPUs (AMD EPYC).", "r²SCAN single point, 9 runs (8 atoms): from 13 s (200 k-points, light settings) to 60 s (200 k-points, spin-polarised, light settings) on 4 vCPUs (AMD EPYC), summing to 4.8 min.", "r²SCAN single point, 4 runs (16 atoms, spin-polarised, light settings): from 16 s (100 k-points) to 47 s (144 k-points) on 16 vCPUs (AMD EPYC), summing to 1.7 min.", "r²SCAN relaxation, 2 runs (8 atoms, 270 k-points, spin-polarised, 5 steps): 31 to 37 s each on 16 vCPUs (AMD EPYC).", "r²SCAN single point with band energies (8 atoms, 320 k-points, bands at 254 k-points): 13 s on 16 vCPUs (AMD EPYC).", "r²SCAN single point with density of states (8 atoms, 189 k-points, 1,512-point k-mesh for the density of states): 11 s on 16 vCPUs (AMD EPYC).", "r²SCAN+SOC single point with density of states (8 atoms, 189 k-points, 1,512-point k-mesh for the density of states): 46 s on 16 vCPUs (AMD EPYC).", "Together these used 85 vCPU-minutes."]}}